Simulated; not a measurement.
{"material": "P6₄22 TaSi₂(0001) on P6/mmm HfB₂(0001)", "family": "joints between two conductors", "design": {"substrate": "HfB2", "film": "TaSi2", "fit": 1}, "method": "One abrupt interface between two stoichiometric slabs in vacuum, at 0 K, with the film strained to the substrate. Indices are on the axes of each space group's standard setting. Each crystal was relaxed beforehand in r²SCAN+rVV10 in VASP. The learned potential PET-MAD ranked its faces and endings, and with D3 chose the arrangement, and but for magnetic metals and some other magnets set the film's thinning and inner displacements and each slab's far face, which DFT holds as they are. r²SCAN+rVV10 in our DFT code (PAW, 480 eV, dipole correction) relaxed up to 6 Å on each side of the interface, and the same atoms of each slab alone, for up to three pairs of endings. The values are those of the pair with the highest work of separation less the cost of its two cuts, which is the potential's less what the bare slabs gain in DFT.", "check_against_measurements": {"summary": "The works were compared with published values for 30 pairs. The 6 pairs of solid elements, whose values rest on estimated surface energies, were 0.27 J/m² off (root mean square), but the 24 of a metal on a carbide, nitride or boride, mostly measured as liquid drops and then raised by 28% (the median by which the solid metals' calculated surface energies exceed their liquids' measured surface tensions), were 1.3 J/m² too high on average, and their differences hardly beat predicting none (1.15 against 1.26 J/m²). The work functions of 41 faces, nearly all of elements, were 0.31 eV off, and 0.11 eV too low on average. Works between other compounds, and the distance, are unchecked. About a fifth of the library was added after this comparison: most of its magnets, ordered alloys and semimetals, every crystal of over 24 atoms, and those with Pr, Nd or a noble gas.", "properties": {"work of separation": {"bar": "missed, with an error in a change of 1.18 J/m², against a bar of 0.45 and 1.44 for predicting no change", "least_change_taken_as_resolved": "1.45 J/m²"}, "contact potential": {"bar": "missed, with an error in a change of 0.41 eV, against a bar of 0.30 and 0.82 for predicting no change", "least_change_taken_as_resolved": "0.45 eV"}}}, "warnings": ["Nothing tests how far the two crystals would react in time, or whether this interface could be grown. Other faces, endings or oxygen contents can give very different values."], "substrate": {"formula": "HfB2", "space_group": "P6/mmm", "lattice_lengths_A": [3.133, 3.133, 3.475], "face": "(0001)", "cells_in_the_ending": 1, "outer_planes_before_relaxing": "Hf, B₂ at 1.7 Å", "on_the_relaxed_bare_face": "each element's outermost atom lies at a depth of 0.0 Å for Hf and 1.7 Å for B", "bare_work_function_eV": 4.82}, "film": {"formula": "TaSi2", "space_group": "P6_422", "lattice_lengths_A": [4.767, 4.767, 6.553], "face": "(0001)", "cells_in_the_ending": 1, "outer_planes_before_relaxing": "TaSi₂, TaSi₂ at 2.2 Å", "on_the_relaxed_bare_face": "each element's outermost atom lies at a depth of 0.0 Å for Si and 0.2 Å for Ta", "note": "The lattice lengths are the unstrained crystal's, and the bare levels the strained film's.", "bare_work_function_eV": 4.34}, "fit": "3 cells of TaSi₂(0001) on 7 of HfB₂(0001), with [01-10] along [5-4-10], in 59.5 Å² and 138 atoms; the film is strained by +0.4% and +0.4% in the plane and +0.0% along its normal", "values": {"work_of_separation_J_per_m2": 4.91, "shortest_distance_across_A": 2.6, "contact_potential_eV": -0.48}, "standard_errors": {}, "definitions": {"work_of_separation_J_per_m2": "The energy to part the interface into two relaxed slabs, with the film still strained.", "shortest_distance_across_A": "The shortest distance between an atom of the substrate and one of the film.", "contact_potential_eV": "The film's work function less the substrate's, on the bare faces that join."}, "search": ["the learned potential PET-MAD, with D3's dispersion, relaxed 32 placings of 2 pairs of endings, and has a work of separation of 5.34 J/m² for this one", "HfB₂ ends, before relaxing and in one cell of its face, in Hf, B₂ at 1.7 Å", "TaSi₂ ends, before relaxing and in one cell of its face, in TaSi₂, TaSi₂ at 2.2 Å", "TaSi₂ is chiral, and the search may have laid it in either hand"], "other_endings": ["in the same DFT with HfB₂ ending in B₂, Hf at 1.7 Å, which ranks 0.23 J/m² behind: contact potential −1.90 eV and work of separation 4.65 J/m², with a bare work function of 6.24 eV for HfB₂ and Si–B nearest across (its joined cell's furthest atom, of Si, moved 0.32 Å)"], "bonding": "shortest distance across 2.60 Å (Si–Hf, the film's atom first); contacts within 1.17 times their covalent radii and 0.7 Å of both atoms' shortest: Si–Hf 21.9 per nm² at 2.60–3.02 Å, Ta–Hf 10.1 per nm² at 2.83–3.21 Å", "structure": {"cell_A": [[-1.566, 8.139, 0.0], [-6.266, -5.426, 0.0], [0.0, 0.0, 38.4]], "symbols": "B B Hf B B Hf B B Hf B B Hf B B Hf B B Hf B B Hf B B Hf B B Hf B B Hf B B Hf B B Hf B B Hf B B Hf B B Hf B B Hf B B Hf B B Hf B B Hf B B Hf B B Hf B B Hf B B Hf B B Hf B B Hf B B Hf B B Hf B B Hf Ta Si Si Ta Si Si Ta Si Si Ta Si Si Ta Si Si Ta Si Si Ta Si Si Ta Si Si Ta Si Si Ta Si Si Ta Si Si Ta Si Si Ta Si Si Ta Si Si Ta Si Si Ta Si Si Ta Si Si Ta Si Si", "substrate_atoms": 84, "positions_from_the_learned_potential_A": [[-4.7, -0.91, 6.57], [-3.13, -1.81, 6.57], [-4.7, -2.71, 8.18], [-4.7, -0.91, 9.93], [-3.13, -1.81, 9.93], [-4.7, -2.71, 11.65], [-4.7, -0.9, 13.38], [-3.13, -1.81, 13.38], [-4.7, -2.71, 15.11], [-4.7, -0.89, 16.84], [-3.12, -1.8, 16.83], [-4.64, -2.69, 18.51], [-6.26, 1.81, 6.57], [-4.7, 0.9, 6.57], [-6.27, -0.0, 8.18], [-6.27, 1.81, 9.93], [-4.7, 0.9, 9.93], [-6.27, 0.0, 11.65], [-6.27, 1.81, 13.38], [-4.7, 0.9, 13.38], [-6.27, 0.0, 15.11], [-6.28, 1.8, 16.84], [-4.71, 0.91, 16.84], [-6.25, 0.0, 18.62], [-3.13, 1.81, 6.57], [-1.56, 0.9, 6.57], [-3.13, -0.0, 8.18], [-3.13, 1.81, 9.93], [-1.57, 0.9, 9.93], [-3.13, 0.0, 11.65], [-3.13, 1.81, 13.38], [-1.57, 0.9, 13.38], [-3.13, 0.0, 15.11], [-3.14, 1.81, 16.83], [-1.56, 0.91, 16.82], [-3.09, 0.04, 18.51], [-4.7, 4.52, 6.57], [-3.13, 3.61, 6.57], [-4.7, 2.71, 8.18], [-4.7, 4.52, 9.93], [-3.13, 3.62, 9.93], [-4.7, 2.71, 11.65], [-4.7, 4.52, 13.38], [-3.13, 3.62, 13.38], [-4.7, 2.71, 15.11], [-4.7, 4.53, 16.81], [-3.13, 3.61, 16.83], [-4.76, 2.75, 18.49], [-6.26, -3.62, 6.57], [-6.26, 3.61, 6.57], [-1.57, 8.14, 8.18], [-6.27, -3.62, 9.93], [-6.26, 3.62, 9.93], [0.0, 0.0, 11.65], [-6.27, -3.62, 13.38], [-6.27, 3.62, 13.38], [-1.57, 8.14, 15.11], [-6.26, -3.61, 16.84], [-6.28, 3.62, 16.83], [-0.05, 0.03, 18.54], [-1.56, 4.52, 6.57], [-6.26, -1.81, 6.57], [-1.57, 2.71, 8.18], [-1.57, 4.52, 9.93], [-6.26, -1.81, 9.93], [-1.57, 2.71, 11.65], [-1.57, 4.52, 13.38], [-6.27, -1.81, 13.38], [-1.56, 2.72, 15.11], [-1.55, 4.51, 16.85], [-6.26, -1.8, 16.85], [-1.56, 2.66, 18.55], [-1.56, -0.91, 6.57], [-1.56, 6.33, 6.57], [-3.13, 5.42, 8.18], [-1.57, -0.91, 9.93], [-1.57, 6.33, 9.93], [-3.13, 5.43, 11.65], [-1.57, -0.9, 13.38], [-1.57, 6.33, 13.38], [-3.13, 5.43, 15.11], [-1.56, -0.91, 16.83], [-1.56, 6.32, 16.85], [-3.13, 5.36, 18.52], [-0.28, 0.44, 31.72], [-4.48, -3.12, 31.83], [-2.34, -1.41, 31.83], [-2.63, -0.01, 29.63], [-1.52, 7.2, 29.63], [-0.6, 1.83, 29.63], [-2.63, 6.32, 27.47], [-6.8, 2.65, 27.46], [-1.59, 0.96, 27.46], [-0.28, 0.45, 25.29], [-4.4, -3.13, 25.28], [-2.41, -1.39, 25.26], [-2.64, -0.01, 23.05], [-1.5, 7.24, 23.14], [-0.62, 1.81, 23.12], [-2.56, 6.44, 21.04], [-6.59, 2.67, 20.82], [-1.54, 0.9, 20.77], [-3.42, 4.06, 31.72], [-1.35, 5.92, 31.83], [-5.48, 2.21, 31.83], [-5.76, 3.61, 29.63], [-3.09, 2.68, 29.63], [-3.73, 5.44, 29.63], [-4.2, 1.8, 27.47], [-2.1, 3.55, 27.46], [-4.72, 4.57, 27.46], [-3.41, 4.07, 25.28], [-1.28, 5.94, 25.31], [-5.55, 2.24, 25.31], [-5.73, 3.62, 23.09], [-3.08, 2.71, 23.09], [-3.76, 5.45, 23.08], [-4.11, 1.68, 21.01], [-2.13, 3.81, 20.87], [-4.72, 4.5, 20.73], [-4.98, -0.46, 31.72], [-2.92, 1.4, 31.83], [-0.78, 3.11, 31.83], [-1.06, 4.51, 29.63], [-4.65, -1.84, 29.63], [-5.3, 0.92, 29.63], [-5.76, -2.72, 27.47], [-3.66, -0.97, 27.46], [-6.29, 0.05, 27.46], [-4.99, -0.47, 25.29], [-2.85, 1.38, 25.27], [-0.84, 3.09, 25.32], [-1.1, 4.5, 23.22], [-4.68, -1.85, 23.13], [-5.27, 0.95, 23.19], [-5.87, -2.7, 21.03], [-3.83, -1.03, 20.82], [-6.25, 0.02, 21.22]], "relaxed_positions_A": [[-4.7, -0.91, 6.57], [-3.13, -1.81, 6.57], [-4.7, -2.71, 8.18], [-4.7, -0.91, 9.93], [-3.13, -1.81, 9.93], [-4.7, -2.71, 11.65], [-4.7, -0.9, 13.38], [-3.13, -1.81, 13.38], [-4.7, -2.71, 15.11], [-4.7, -0.89, 16.87], [-3.13, -1.8, 16.85], [-4.64, -2.7, 18.54], [-6.26, 1.81, 6.57], [-4.7, 0.9, 6.57], [-6.27, -0.0, 8.18], [-6.27, 1.81, 9.93], [-4.7, 0.9, 9.93], [-6.27, 0.0, 11.65], [-6.27, 1.81, 13.38], [-4.7, 0.9, 13.38], [-6.27, -0.0, 15.12], [-6.28, 1.8, 16.87], [-4.71, 0.9, 16.86], [-6.25, 0.0, 18.65], [-3.13, 1.81, 6.57], [-1.56, 0.9, 6.57], [-3.13, -0.0, 8.18], [-3.13, 1.81, 9.93], [-1.57, 0.9, 9.93], [-3.13, 0.0, 11.65], [-3.13, 1.81, 13.38], [-1.57, 0.9, 13.38], [-3.13, 0.0, 15.11], [-3.14, 1.81, 16.85], [-1.56, 0.91, 16.84], [-3.09, 0.04, 18.54], [-4.7, 4.52, 6.57], [-3.13, 3.61, 6.57], [-4.7, 2.71, 8.18], [-4.7, 4.52, 9.93], [-3.13, 3.62, 9.93], [-4.7, 2.71, 11.65], [-4.7, 4.52, 13.38], [-3.13, 3.62, 13.38], [-4.7, 2.71, 15.11], [-4.7, 4.52, 16.82], [-3.13, 3.61, 16.86], [-4.74, 2.74, 18.52], [-6.26, -3.62, 6.57], [-6.26, 3.61, 6.57], [-1.57, 8.14, 8.18], [-6.27, -3.62, 9.93], [-6.26, 3.62, 9.93], [0.0, 0.0, 11.65], [-6.27, -3.62, 13.38], [-6.27, 3.62, 13.38], [-1.57, 8.14, 15.11], [-6.27, -3.61, 16.85], [-6.28, 3.62, 16.85], [-0.05, 0.03, 18.57], [-1.56, 4.52, 6.57], [-6.26, -1.81, 6.57], [-1.57, 2.71, 8.18], [-1.57, 4.52, 9.93], [-6.26, -1.81, 9.93], [-1.57, 2.71, 11.65], [-1.57, 4.52, 13.38], [-6.27, -1.81, 13.38], [-1.56, 2.71, 15.11], [-1.55, 4.52, 16.88], [-6.27, -1.8, 16.87], [-1.57, 2.66, 18.6], [-1.56, -0.91, 6.57], [-1.56, 6.33, 6.57], [-3.13, 5.42, 8.18], [-1.57, -0.91, 9.93], [-1.57, 6.33, 9.93], [-3.13, 5.43, 11.65], [-1.57, -0.9, 13.38], [-1.57, 6.33, 13.38], [-3.13, 5.43, 15.12], [-1.56, -0.91, 16.85], [-1.56, 6.32, 16.86], [-3.14, 5.37, 18.56], [-0.28, 0.44, 31.83], [-4.49, -3.13, 31.94], [-2.35, -1.41, 31.94], [-2.63, -0.01, 29.74], [-1.52, 7.2, 29.74], [-0.6, 1.83, 29.74], [-2.63, 6.32, 27.58], [-6.8, 2.64, 27.58], [-1.59, 0.96, 27.58], [-0.28, 0.45, 25.39], [-4.43, -3.14, 25.37], [-2.4, -1.41, 25.35], [-2.63, -0.02, 23.12], [-1.47, 7.21, 23.22], [-0.62, 1.81, 23.2], [-2.56, 6.44, 21.11], [-6.63, 2.64, 20.87], [-1.54, 0.89, 20.82], [-3.42, 4.06, 31.83], [-1.35, 5.92, 31.94], [-5.48, 2.21, 31.94], [-5.76, 3.61, 29.74], [-3.09, 2.68, 29.74], [-3.74, 5.44, 29.74], [-4.2, 1.8, 27.58], [-2.1, 3.55, 27.58], [-4.72, 4.57, 27.58], [-3.42, 4.06, 25.37], [-1.29, 5.94, 25.4], [-5.54, 2.22, 25.39], [-5.74, 3.6, 23.17], [-3.05, 2.7, 23.16], [-3.77, 5.45, 23.15], [-4.12, 1.68, 21.08], [-2.13, 3.83, 20.92], [-4.73, 4.48, 20.81], [-4.98, -0.46, 31.83], [-2.92, 1.4, 31.94], [-0.78, 3.11, 31.94], [-1.06, 4.51, 29.74], [-4.66, -1.84, 29.74], [-5.3, 0.92, 29.74], [-5.77, -2.72, 27.58], [-3.67, -0.97, 27.58], [-6.29, 0.05, 27.58], [-4.98, -0.47, 25.39], [-2.87, 1.38, 25.35], [-0.84, 3.09, 25.4], [-1.09, 4.5, 23.28], [-4.66, -1.87, 23.21], [-5.29, 0.94, 23.26], [-5.87, -2.69, 21.1], [-3.84, -1.04, 20.82], [-6.24, 0.01, 21.24]], "largest_force_eV_per_A": 0.017}, "run_times": ["structure search with the learned potential PET-MAD and D3 (138 atoms): 214 s on 16 vCPUs (AMD EPYC).", "r²SCAN+rVV10 relaxation of a slab in our DFT code, 5 runs (54 to 138 atoms): 47 to 244 s each on 16 vCPUs (AMD EPYC, Intel Xeon).", "r²SCAN+rVV10 single point of a slab in our DFT code, 5 runs (54 to 138 atoms): 31 to 551 s each on 16 vCPUs (AMD EPYC, Intel Xeon)."]}